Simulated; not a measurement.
{"formula": "La4Cu3O4S4", "space_group": "I-42m", "property": "plasma frequency and Fermi velocity", "method": {"name": "r²SCAN", "program": "The DFT code and BoltzTraP2 26.3.1", "known_error": "In our tests on 28 metals, its plasma frequencies missed the measured ones by 13% in the median and were mostly too high, most of all in the magnets Fe and FeSn, at 1.7 and 2.6 times the measured."}, "notes": ["BoltzTraP2 interpolated the bands from 187 irreducible k-points. The sums over the Fermi surface are at 300 K, without spin–orbit coupling. The plasma frequency is Drude's, unscreened. All electrons are taken to have one mean free path λ, which isn't calculated. Correlations that make electrons heavier are left out.", "The remaining notes are on the crystal's structure and ground state.", "r²SCAN binds monovalent Cu in oxides too weakly against divalent Cu and the metal, by about 0.1 eV for each Cu atom in our test against measurement. So it makes Cu₂O unstable against CuO and Cu, though the real one is stable."], "structure": {"cell": {"a": 5.663, "c": 16.633}, "sites": [["La", "8i", 0.2491, 0.2491, 0.1745], ["Cu", "2a", 0, 0, 0], ["Cu", "4c", 0, 0.5, 0], ["O", "4d", 0, 0.5, 0.25], ["O", "4e", 0, 0, 0.2511], ["S", "8i", 0.2459, 0.2459, 0.9241]], "relaxed_in": "r²SCAN", "starting_structure": "a calculated one, made by putting other elements into a structure from the Materials Project or the Crystallography Open Database and relaxing it with the learned potential PET-OMat"}, "values": {"plasma_frequency_eV": 1.57, "rms_fermi_velocity_1e5_m_per_s": 2.0, "resistivity_times_mean_free_path_1e-16_ohm_m2": 41.4, "lowest_plasma_frequency_eV": 0.85, "highest_plasma_frequency_eV": 1.83, "resistivity_times_mean_free_path_along_best_axis_1e-16_ohm_m2": 31.1, "resistivity_times_mean_free_path_along_worst_axis_1e-16_ohm_m2": 123}, "ground_state": {"method": "r²SCAN", "program": "dft", "energy_above_hull_meV_per_atom": 11, "magnetic_order": "none"}, "notes_on_the_results": {"notes": ["The plasma frequency is 1.83 eV in the ab plane and 0.85 along c, with a root mean square of 1.57. On their own k-mesh, these sums have 0.42 states per eV and atom at the Fermi level.", "The resistivity times λ is 31.1 × 10⁻¹⁶ Ω m² in the ab plane and 123 along c, with a harmonic mean of 41.4."]}, "run_times": {"this_property": ["r²SCAN single point with band energies, 5 runs (15 atoms, 200 k-points): from 14 s (bands at 34 k-points) to 1.9 min (bands at 187 k-points) on 16 vCPUs, summing to 4.2 min.", "BoltzTraP2, band interpolation and Boltzmann transport, 3 runs (15 atoms, 4 bands): from 3 s (34 irreducible k-points) to 3 s (187 irreducible k-points) on 4 vCPUs (Intel Xeon), summing to 9 s.", "Together these used 68 vCPU-minutes."]}}